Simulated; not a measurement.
{"formula": "CaSc2TiO6", "space_group": "R3", "property": "band gap", "method": {"name": "HSE06, without phonons or spin–orbit coupling, but for the values that name the coupling", "program": "dft"}, "notes": ["HSE06's band edges were sought on its k-mesh, at points where the ground state's bands lie at or near their edges, and where its own levels pointed to a narrower gap. So a place that symmetry doesn't fix is usually taken from those bands, and is only rough.", "Coordinates of k are in the reciprocal axes of the conventional cell."], "values": {"band_gap_eV": 5.21, "gap_type": "indirect", "valence_top_at": "zone-boundary point k = (0.5, 0, 0.5)", "conduction_bottom_at": "near k = (0.21, 0.42, 0.1)", "least_direct_gap_eV": 5.24, "least_direct_gap_at": "zone-boundary point k = (0.5, 0, 0.5)", "band_gap_with_spin_orbit_eV": 5.2}, "structure": {"cell": {"a": 5.356, "c": 14.302}, "sites": [["Ca", "3a", 0, 0, 0], ["Sc", "3a", 0, 0, 0.2195], ["Sc", "3a", 0, 0, 0.7236], ["Ti", "3a", 0, 0, 0.5177], ["O", "9b", 0.0182, 0.3345, 0.1246], ["O", "9b", 0.0786, 0.7088, 0.2828]], "relaxed_in": "r²SCAN", "starting_structure": "a calculated one from the Alexandria database"}, "ground_state": {"method": "r²SCAN", "program": "dft", "energy_above_hull_meV_per_atom": 74, "band_gap_eV": 3.92, "magnetic_order": "none"}, "notes_on_the_results": {"notes": ["The gap with spin–orbit coupling is HSE06's, less the 0.01 eV that the coupling takes from the gap in r²SCAN on this structure."], "on_the_method": {"known_error": "In our tests on 35 oxides of early transition metals to which it gave over 4 eV, HSE06's gap was always wider than the measured one, mostly an edge of absorption, by 1.0 eV on average."}}, "run_times": {"this_property": ["HSE06 single point with band energies (10 atoms, 50 k-points, bands at 4 k-points): 18 s on 16 vCPUs (AMD EPYC).", "r²SCAN+SOC single point with band energies (10 atoms, 98 k-points, with a search for the band edges over many further k-points): 16 s on 16 vCPUs (AMD EPYC).", "Together these used 9.1 vCPU-minutes.", "Of these, the runs added for a study of the band edges with spin–orbit coupling (methods run: r²SCAN+SOC) used 4.3 vCPU-minutes.", "A calculation may also rest on runs that weren't added for it."]}}